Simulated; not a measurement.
{"material": "amorphous Hf₀.₇Al₀.₃O₁.₈₅ on Si", "family": "amorphous insulators on silicon, germanium and other cubic channels", "design": {"channel": "Si", "host": "Hf", "guest": "Al", "share": 0.3, "nitrogen": 0}, "what": "one periodic stack of amorphous Hf₀.₇Al₀.₃O₁.₈₅ and Si(001), with two interfaces", "formula": "Al12Hf28O90Si88", "method": "A stack is periodic, with two abrupt interfaces on Si(001), and has no native oxide, interlayer, hydrogen or fixed charge. The insulator has just enough extra anions to take the electrons of the faces' cut bonds. The insulator was melted and quenched between the faces by the learned potential PET-MAD, with every mass set to 25 u, under restraints that keep the channel whole, its back bonds free of anions, the anions apart and the film unpolarised. Then r²SCAN relaxed it for up to about eight steps at one k-point, with the channel's inner planes held, and lined up the two sides by the potentials at their atoms. The insulator's edges are medians over 6 cells of the glass alone, which PET-MAD quenched and r²SCAN relaxed. They are from PBE0 with 1/ε∞ of exact exchange, in one snapshot of PET-MAD's zero-point and 300 K vibrations. The channel's edges are HSE06's at r²SCAN's lattice, with the valence edge raised as spin–orbit coupling raises r²SCAN's. The code is our DFT code, but for the channel's lattice and spin–orbit shift and the glass's ε∞, which are VASP's.", "check_against_measurements": {"summary": "This method failed its check, against internal photoemission from one group on 12 channels and photoemission from seven groups on silicon. Between channels, a change in the insulator's conduction edge over the channel's valence edge was 0.68 eV off (root mean square), where 0.5 was allowed and predicting no change gives 0.70. A change of insulator was 0.69 eV off for electrons, against 0.64, and 0.87 for holes, against 0.92. Without silica, both were about twice as far off as predicting no change. Against internal photoemission, the conduction edges of insulators other than silica lay 0.5 eV too low on silicon, on average, and 0.5 eV too high on germanium. Barriers for holes were 0.7 eV too high on average, and Al₂O₃'s and HfO₂'s on silicon 0.9 to 2.3 eV too high. Nine of the alloy channels weren't compared, SiGe among them. The channel's gap, which the barrier for electrons subtracts, is unchecked, as are the density, the permittivity and the bonds.", "properties": {}}, "caveats": ["The potential feels no long-range field, and it sets where the ions near the interface end up, and so the interface's dipole. Melting eight pairs again in r²SCAN moved their mean barriers by up to 0.7 eV, and the standard errors leave that out.", "A stack has a gap if r²SCAN gives it over 0.3 eV at its one k-point. The others are averaged in, and the mean is unsound if they are the majority.", "By our own rule, a cell is partly crystallised if its cations' strongest Bragg peak is over half a perfect crystal's. Glassy ones have 0.15 to 0.4 of it, and some lie between.", "The hybrid's gaps of these glasses can miss those of real films by about 2 eV either way. Silica's is 9.9 eV against a measured 8.9 (Afanas'ev and Stesmans, 2000)."], "against_photoemission": "This very pair wasn't compared. In the check's Al₂Hf₂O₇ on Si, the insulator's conduction edge over the channel's valence edge is 0.76 eV below one group's measured value, and the barrier for holes is 1.77 eV above one group's measured value. This design may miss by another amount.", "this_stack": {"electron_barrier_ev": 1.182, "hole_barrier_ev": 4.079, "r2scan_gap_at_one_k_point_ev": 1.29}, "mean_of_all_stacks": {"electron_barrier_ev": 1.523, "hole_barrier_ev": 3.738, "percent_with_a_gap": 100.0}, "partly_crystallised": false, "strongest_bragg_peak_of_the_cations": 0.295, "mean_atom_of_the_channel_faces": {"bonds_to_insulator_anions": 2.0, "bonds_to_insulator_cations": 0.0, "bonds_along_the_face": 0.0, "share_with_under_four_bonds": 0.0}, "largest_force_left_ev_angstrom": 0.093, "quench_ps": 13.8, "structure_from_learned_potential": {"lattice_angstrom": [[10.88, 0.0, 0.0], [0.0, 10.88, 0.0], [0.0, 0.0, 29.843]], "sites_fractional": [["Si", 0.01, 0.0137, 0.4521], ["Si", 0.2197, 0.2223, 0.459], ["Si", 0.9874, 0.469, 0.4625], ["Si", 0.2666, 0.7757, 0.4555], ["Si", 0.4868, 0.9749, 0.4569], ["Si", 0.7647, 0.2779, 0.4541], ["Si", 0.5285, 0.5194, 0.4579], ["Si", 0.7333, 0.7287, 0.4572], ["Si", 0.1255, 0.3718, 0.4126], ["Si", 0.3799, 0.1282, 0.4152], ["Si", 0.1219, 0.872, 0.4087], ["Si", 0.3732, 0.6212, 0.4147], ["Si", 0.6276, 0.3833, 0.4077], ["Si", 0.8665, 0.1259, 0.4107], ["Si", 0.6284, 0.8712, 0.4107], ["Si", 0.8827, 0.6205, 0.4153], ["Si", 0.9984, 0.2496, 0.3654], ["Si", 0.2528, 0.0033, 0.366], ["Si", 0.998, 0.7455, 0.3655], ["Si", 0.2499, 0.4988, 0.3671], ["Si", 0.4997, 0.2509, 0.3662], ["Si", 0.7476, 0.9988, 0.3648], ["Si", 0.4978, 0.7465, 0.366], ["Si", 0.7565, 0.5054, 0.3645], ["Si", 0.125, 0.125, 0.319], ["Si", 0.375, 0.375, 0.319], ["Si", 0.125, 0.625, 0.319], ["Si", 0.375, 0.875, 0.319], ["Si", 0.625, 0.125, 0.319], ["Si", 0.875, 0.375, 0.319], ["Si", 0.625, 0.625, 0.319], ["Si", 0.875, 0.875, 0.319], ["Si", 0.0, 0.0, 0.2734], ["Si", 0.25, 0.25, 0.2734], ["Si", 0.0, 0.5, 0.2734], ["Si", 0.25, 0.75, 0.2734], ["Si", 0.5, 0.0, 0.2734], ["Si", 0.75, 0.25, 0.2734], ["Si", 0.5, 0.5, 0.2734], ["Si", 0.75, 0.75, 0.2734], ["Si", 0.125, 0.375, 0.2278], ["Si", 0.375, 0.125, 0.2278], ["Si", 0.125, 0.875, 0.2278], ["Si", 0.375, 0.625, 0.2278], ["Si", 0.625, 0.375, 0.2278], ["Si", 0.875, 0.125, 0.2278], ["Si", 0.625, 0.875, 0.2278], ["Si", 0.875, 0.625, 0.2278], ["Si", 0.0, 0.25, 0.1823], ["Si", 0.25, 0.0, 0.1823], ["Si", 0.0, 0.75, 0.1823], ["Si", 0.25, 0.5, 0.1823], ["Si", 0.5, 0.25, 0.1823], ["Si", 0.75, 0.0, 0.1823], ["Si", 0.5, 0.75, 0.1823], ["Si", 0.75, 0.5, 0.1823], ["Si", 0.125, 0.125, 0.1367], ["Si", 0.375, 0.375, 0.1367], ["Si", 0.125, 0.625, 0.1367], ["Si", 0.375, 0.875, 0.1367], ["Si", 0.625, 0.125, 0.1367], ["Si", 0.875, 0.375, 0.1367], ["Si", 0.625, 0.625, 0.1367], ["Si", 0.875, 0.875, 0.1367], ["Si", 0.997, 0.0006, 0.0903], ["Si", 0.2553, 0.2444, 0.0902], ["Si", 0.9979, 0.4977, 0.0893], ["Si", 0.251, 0.7531, 0.0918], ["Si", 0.5008, 0.9976, 0.0895], ["Si", 0.7475, 0.2553, 0.0893], ["Si", 0.5001, 0.4974, 0.0907], ["Si", 0.7597, 0.7456, 0.0895], ["Si", 0.1297, 0.3712, 0.0468], ["Si", 0.3722, 0.1153, 0.0408], ["Si", 0.1219, 0.8713, 0.0457], ["Si", 0.3804, 0.6309, 0.0475], ["Si", 0.6138, 0.3711, 0.0409], ["Si", 0.8788, 0.134, 0.0445], ["Si", 0.64, 0.8789, 0.0463], ["Si", 0.8757, 0.6172, 0.0386], ["Si", 0.0283, 0.2326, 0.9978], ["Si", 0.2214, 0.0092, 0.996], ["Si", 0.0368, 0.7192, 0.9976], ["Si", 0.2444, 0.5122, 0.005], ["Si", 0.51, 0.2194, 0.9925], ["Si", 0.7368, 0.0296, 0.9995], ["Si", 0.5286, 0.7388, 0.0041], ["Si", 0.7156, 0.5167, 0.9949], ["O", 0.7896, 0.4153, 0.6692], ["Hf", 0.0386, 0.1234, 0.6688], ["O", 0.1026, 0.2849, 0.6926], ["O", 0.3142, 0.6407, 0.7063], ["Hf", 0.1906, 0.5855, 0.8554], ["O", 0.2783, 0.9802, 0.5591], ["O", 0.7726, 0.4802, 0.772], ["O", 0.1018, 0.8058, 0.7323], ["O", 0.1204, 0.1112, 0.4568], ["O", 0.2717, 0.3447, 0.7759], ["O", 0.4462, 0.0625, 0.7113], ["Hf", 0.8701, 0.1142, 0.7733], ["O", 0.1425, 0.6138, 0.9877], ["Hf", 0.7173, 0.3449, 0.7303], ["Hf", 0.3893, 0.206, 0.7521], ["O", 0.6038, 0.4557, 0.8612], ["Hf", 0.3595, 0.9579, 0.6613], ["Hf", 0.8682, 0.8913, 0.5462], ["O", 0.6205, 0.6315, 0.9851], ["O", 0.2602, 0.7387, 0.8936], ["O", 0.7227, 0.7962, 0.7066], ["Al", 0.9944, 0.8392, 0.8308], ["Hf", 0.2543, 0.1627, 0.5704], ["Hf", 0.1004, 0.4932, 0.5755], ["O", 0.6363, 0.9838, 0.8735], ["O", 0.8962, 0.2841, 0.7444], ["O", 0.9638, 0.7077, 0.6775], ["O", 0.864, 0.4286, 0.8664], ["O", 0.5259, 0.335, 0.7631], ["O", 0.7252, 0.9928, 0.5707], ["O", 0.1688, 0.332, 0.5996], ["O", 0.2217, 0.2476, 0.5125], ["O", 0.0259, 0.5269, 0.7478], ["O", 0.2522, 0.9358, 0.9479], ["Hf", 0.1374, 0.0911, 0.8429], ["Al", 0.2232, 0.3591, 0.6576], ["O", 0.0617, 0.4437, 0.8235], ["O", 0.3812, 0.4134, 0.631], ["O", 0.6276, 0.6283, 0.4705], ["O", 0.5396, 0.7461, 0.8657], ["O", 0.4787, 0.8162, 0.9613], ["Hf", 0.5849, 0.3241, 0.5439], ["O", 0.3605, 0.4957, 0.8697], ["O", 0.7868, 0.7813, 0.505], ["O", 0.0414, 0.9636, 0.7919], ["O", 0.749, 0.6691, 0.8391], ["Hf", 0.4095, 0.7156, 0.7583], ["O", 0.2902, 0.597, 0.796], ["O", 0.515, 0.0904, 0.7906], ["O", 0.9654, 0.9821, 0.5036], ["Hf", 0.3267, 0.3472, 0.9087], ["O", 0.3771, 0.8744, 0.4616], ["O", 0.5036, 0.4493, 0.5054], ["Hf", 0.0195, 0.3381, 0.8883], ["Al", 0.9202, 0.7293, 0.6216], ["O", 0.0464, 0.4945, 0.5123], ["Al", 0.7224, 0.3932, 0.8948], ["O", 0.2367, 0.6161, 0.5796], ["O", 0.1958, 0.0145, 0.6971], ["O", 0.5375, 0.861, 0.7847], ["O", 0.1683, 0.5161, 0.6577], ["O", 0.936, 0.0162, 0.7123], ["O", 0.1947, 0.2331, 0.8815], ["Hf", 0.8959, 0.8339, 0.727], ["O", 0.5231, 0.594, 0.7911], ["O", 0.7107, 0.1512, 0.736], ["O", 0.0232, 0.7856, 0.949], ["Hf", 0.8146, 0.0691, 0.8913], ["O", 0.4951, 0.9011, 0.6118], ["O", 0.6208, 0.1187, 0.986], ["O", 0.9467, 0.5548, 0.6047], ["Hf", 0.5734, 0.1543, 0.8526], ["Hf", 0.6964, 0.8496, 0.8299], ["Al", 0.4538, 0.2707, 0.6512], ["Hf", 0.2018, 0.8124, 0.5677], ["O", 0.3926, 0.9865, 0.8615], ["O", 0.3183, 0.4376, 0.9669], ["O", 0.7107, 0.4083, 0.5888], ["O", 0.0163, 0.7818, 0.5732], ["O", 0.8062, 0.0011, 0.9522], ["O", 0.9068, 0.746, 0.7846], ["O", 0.2136, 0.7542, 0.5055], ["Hf", 0.6171, 0.7882, 0.6503], ["O", 0.5179, 0.6407, 0.639], ["O", 0.9818, 0.2992, 0.9519], ["O", 0.0451, 0.194, 0.7967], ["O", 0.8597, 0.9088, 0.8563], ["O", 0.6879, 0.244, 0.4998], ["O", 0.4403, 0.2072, 0.5484], ["Hf", 0.534, 0.0452, 0.5707], ["O", 0.6984, 0.2292, 0.8979], ["O", 0.3356, 0.275, 0.6924], ["O", 0.1029, 0.9234, 0.8702], ["O", 0.3027, 0.8566, 0.7775], ["Al", 0.173, 0.9437, 0.7525], ["O", 0.3916, 0.1261, 0.6249], ["Hf", 0.0786, 0.3485, 0.7622], ["O", 0.8751, 0.3705, 0.471], ["Al", 0.78, 0.0263, 0.6272], ["O", 0.1173, 0.0954, 0.6123], ["O", 0.877, 0.8956, 0.6216], ["O", 0.7546, 0.1451, 0.8245], ["Al", 0.7917, 0.5176, 0.622], ["O", 0.5368, 0.9995, 0.5071], ["O", 0.273, 0.7987, 0.6328], ["Al", 0.4034, 0.9692, 0.8028], ["Hf", 0.3445, 0.6037, 0.6381], ["O", 0.7432, 0.457, 0.947], ["O", 0.7682, 0.9412, 0.7725], ["O", 0.7586, 0.6795, 0.6202], ["Al", 0.1447, 0.8412, 0.9183], ["O", 0.0377, 0.6862, 0.8476], ["O", 0.6626, 0.9882, 0.6641], ["O", 0.454, 0.2437, 0.9422], ["O", 0.9752, 0.1485, 0.8767], ["Al", 0.6022, 0.6061, 0.8442], ["Hf", 0.4159, 0.8391, 0.9016], ["Hf", 0.8956, 0.5607, 0.8104], ["O", 0.4325, 0.2761, 0.8489], ["O", 0.4758, 0.8349, 0.6989], ["Al", 0.7261, 0.2853, 0.6336], ["O", 0.1501, 0.4601, 0.9035], ["Hf", 0.6154, 0.984, 0.7303], ["Hf", 0.1163, 0.6376, 0.7087], ["O", 0.2688, 0.0761, 0.7873], ["Hf", 0.4206, 0.438, 0.8088], ["O", 0.5997, 0.2919, 0.6738], ["O", 0.1256, 0.1219, 0.9825], ["O", 0.6286, 0.1941, 0.5967], ["O", 0.8535, 0.1685, 0.6394]]}, "structure_after_r2scan": {"lattice_angstrom": [[10.88, 0.0, 0.0], [0.0, 10.88, 0.0], [0.0, 0.0, 29.843]], "sites_fractional": [["Si", 0.0117, 0.0173, 0.4511], ["Si", 0.2197, 0.2247, 0.4576], ["Si", 0.9851, 0.4685, 0.4612], ["Si", 0.2652, 0.7774, 0.4536], ["Si", 0.4845, 0.9735, 0.4557], ["Si", 0.7621, 0.2805, 0.4555], ["Si", 0.5261, 0.5232, 0.4571], ["Si", 0.7299, 0.7305, 0.4567], ["Si", 0.1231, 0.372, 0.4119], ["Si", 0.3797, 0.1292, 0.4151], ["Si", 0.1209, 0.8743, 0.4079], ["Si", 0.3715, 0.6224, 0.4142], ["Si", 0.626, 0.3842, 0.4086], ["Si", 0.8643, 0.1282, 0.4118], ["Si", 0.6266, 0.8717, 0.4101], ["Si", 0.8817, 0.6225, 0.4162], ["Si", 0.9968, 0.2489, 0.3651], ["Si", 0.2531, 0.0043, 0.3655], ["Si", 0.9975, 0.7457, 0.3652], ["Si", 0.2493, 0.4986, 0.3664], ["Si", 0.5003, 0.2511, 0.3659], ["Si", 0.7482, 0.9993, 0.3648], ["Si", 0.4974, 0.7461, 0.3654], ["Si", 0.7561, 0.5054, 0.3649], ["Si", 0.125, 0.125, 0.319], ["Si", 0.375, 0.375, 0.319], ["Si", 0.125, 0.625, 0.319], ["Si", 0.375, 0.875, 0.319], ["Si", 0.625, 0.125, 0.319], ["Si", 0.875, 0.375, 0.319], ["Si", 0.625, 0.625, 0.319], ["Si", 0.875, 0.875, 0.319], ["Si", 0.0, 0.0, 0.2734], ["Si", 0.25, 0.25, 0.2734], ["Si", 0.0, 0.5, 0.2734], ["Si", 0.25, 0.75, 0.2734], ["Si", 0.5, 0.0, 0.2734], ["Si", 0.75, 0.25, 0.2734], ["Si", 0.5, 0.5, 0.2734], ["Si", 0.75, 0.75, 0.2734], ["Si", 0.125, 0.375, 0.2278], ["Si", 0.375, 0.125, 0.2278], ["Si", 0.125, 0.875, 0.2278], ["Si", 0.375, 0.625, 0.2278], ["Si", 0.625, 0.375, 0.2278], ["Si", 0.875, 0.125, 0.2278], ["Si", 0.625, 0.875, 0.2278], ["Si", 0.875, 0.625, 0.2278], ["Si", 0.0, 0.25, 0.1823], ["Si", 0.25, 0.0, 0.1823], ["Si", 0.0, 0.75, 0.1823], ["Si", 0.25, 0.5, 0.1823], ["Si", 0.5, 0.25, 0.1823], ["Si", 0.75, 0.0, 0.1823], ["Si", 0.5, 0.75, 0.1823], ["Si", 0.75, 0.5, 0.1823], ["Si", 0.125, 0.125, 0.1367], ["Si", 0.375, 0.375, 0.1367], ["Si", 0.125, 0.625, 0.1367], ["Si", 0.375, 0.875, 0.1367], ["Si", 0.625, 0.125, 0.1367], ["Si", 0.875, 0.375, 0.1367], ["Si", 0.625, 0.625, 0.1367], ["Si", 0.875, 0.875, 0.1367], ["Si", 0.9963, 0.0017, 0.0904], ["Si", 0.2535, 0.2451, 0.09], ["Si", 0.9979, 0.4977, 0.0893], ["Si", 0.2503, 0.7536, 0.092], ["Si", 0.5006, 0.9978, 0.0896], ["Si", 0.7473, 0.2554, 0.0894], ["Si", 0.4985, 0.4992, 0.0912], ["Si", 0.7572, 0.7479, 0.0895], ["Si", 0.1296, 0.3725, 0.0456], ["Si", 0.3706, 0.1141, 0.0411], ["Si", 0.1199, 0.8714, 0.0461], ["Si", 0.3788, 0.6324, 0.0474], ["Si", 0.6126, 0.3727, 0.0422], ["Si", 0.8782, 0.1345, 0.0437], ["Si", 0.638, 0.8806, 0.045], ["Si", 0.8731, 0.6184, 0.0396], ["Si", 0.0281, 0.2323, 0.9974], ["Si", 0.219, 0.0073, 0.9964], ["Si", 0.0317, 0.721, 0.9989], ["Si", 0.2422, 0.5173, 0.0045], ["Si", 0.5086, 0.2231, 0.9954], ["Si", 0.7344, 0.0333, 0.9986], ["Si", 0.5256, 0.7393, 0.0039], ["Si", 0.7134, 0.5183, 0.997], ["O", 0.7997, 0.4161, 0.667], ["Hf", 0.0428, 0.1278, 0.6671], ["O", 0.1193, 0.284, 0.6903], ["O", 0.3199, 0.6394, 0.7033], ["Hf", 0.1868, 0.584, 0.8539], ["O", 0.2705, 0.978, 0.557], ["O", 0.7849, 0.4713, 0.7713], ["O", 0.1037, 0.804, 0.7299], ["O", 0.1254, 0.1088, 0.4603], ["O", 0.2794, 0.3458, 0.7725], ["O", 0.4506, 0.0616, 0.7074], ["Hf", 0.885, 0.111, 0.77], ["O", 0.1381, 0.6175, 0.9877], ["Hf", 0.7329, 0.3385, 0.7283], ["Hf", 0.3929, 0.2024, 0.7487], ["O", 0.608, 0.4614, 0.8615], ["Hf", 0.362, 0.9556, 0.6579], ["Hf", 0.8627, 0.8989, 0.5444], ["O", 0.6183, 0.6319, 0.9853], ["O", 0.2488, 0.7322, 0.8945], ["O", 0.725, 0.8012, 0.7042], ["Al", 0.9895, 0.8399, 0.8297], ["Hf", 0.2518, 0.1611, 0.567], ["Hf", 0.1065, 0.4886, 0.5727], ["O", 0.6382, 0.0148, 0.8614], ["O", 0.9128, 0.2744, 0.7365], ["O", 0.9671, 0.71, 0.6738], ["O", 0.8672, 0.4381, 0.868], ["O", 0.5411, 0.3171, 0.7723], ["O", 0.7258, 0.0155, 0.5694], ["O", 0.1753, 0.3283, 0.5978], ["O", 0.2238, 0.2578, 0.511], ["O", 0.0375, 0.5262, 0.7433], ["O", 0.2455, 0.9324, 0.9475], ["Hf", 0.1445, 0.0862, 0.843], ["Al", 0.2376, 0.3572, 0.6543], ["O", 0.0599, 0.4432, 0.8207], ["O", 0.3916, 0.4122, 0.626], ["O", 0.6256, 0.6299, 0.4716], ["O", 0.5344, 0.7536, 0.8651], ["O", 0.4724, 0.8123, 0.9602], ["Hf", 0.5753, 0.3324, 0.5434], ["O", 0.3587, 0.4978, 0.8678], ["O", 0.7789, 0.7878, 0.5052], ["O", 0.0409, 0.9629, 0.7894], ["O", 0.7451, 0.6747, 0.8366], ["Hf", 0.41, 0.7145, 0.7559], ["O", 0.2888, 0.6015, 0.7945], ["O", 0.5109, 0.0853, 0.7883], ["O", 0.964, 0.9833, 0.5024], ["Hf", 0.328, 0.3486, 0.9089], ["O", 0.3753, 0.8742, 0.4644], ["O", 0.4963, 0.4564, 0.5056], ["Hf", 0.0194, 0.3341, 0.8868], ["Al", 0.9192, 0.7289, 0.6181], ["O", 0.0489, 0.4941, 0.5107], ["Al", 0.7258, 0.4019, 0.8964], ["O", 0.2383, 0.6149, 0.5764], ["O", 0.1969, 0.0149, 0.6942], ["O", 0.5373, 0.859, 0.7823], ["O", 0.1771, 0.5131, 0.6543], ["O", 0.9395, 0.0119, 0.7078], ["O", 0.197, 0.2306, 0.8805], ["Hf", 0.901, 0.8314, 0.7245], ["O", 0.5229, 0.5929, 0.7904], ["O", 0.7183, 0.147, 0.7328], ["O", 0.0133, 0.7871, 0.9501], ["Hf", 0.8092, 0.0764, 0.8895], ["O", 0.4978, 0.902, 0.6084], ["O", 0.6203, 0.1249, 0.9858], ["O", 0.9532, 0.555, 0.6017], ["Hf", 0.5965, 0.195, 0.8361], ["Hf", 0.6912, 0.8578, 0.8278], ["Al", 0.4703, 0.266, 0.6456], ["Hf", 0.1973, 0.81, 0.5646], ["O", 0.358, 0.9711, 0.8584], ["O", 0.3142, 0.4517, 0.9638], ["O", 0.7133, 0.4075, 0.5873], ["O", 0.0123, 0.7879, 0.5712], ["O", 0.7984, 0.007, 0.9495], ["O", 0.9087, 0.7455, 0.7826], ["O", 0.2066, 0.752, 0.503], ["Hf", 0.6213, 0.79, 0.6469], ["O", 0.5211, 0.6437, 0.6355], ["O", 0.9824, 0.2949, 0.9501], ["O", 0.0549, 0.194, 0.7949], ["O", 0.8544, 0.9125, 0.8544], ["O", 0.6835, 0.2501, 0.502], ["O", 0.4386, 0.2039, 0.545], ["Hf", 0.535, 0.0483, 0.5682], ["O", 0.7035, 0.2383, 0.8936], ["O", 0.3534, 0.2783, 0.689], ["O", 0.0959, 0.9194, 0.8694], ["O", 0.3048, 0.8577, 0.7722], ["Al", 0.1737, 0.9435, 0.7495], ["O", 0.3836, 0.1224, 0.622], ["Hf", 0.0849, 0.3487, 0.7596], ["O", 0.8732, 0.3715, 0.4729], ["Al", 0.7805, 0.0295, 0.6266], ["O", 0.1078, 0.0972, 0.6092], ["O", 0.8629, 0.8913, 0.6188], ["O", 0.777, 0.1776, 0.8168], ["Al", 0.799, 0.5155, 0.6192], ["O", 0.5398, 0.9979, 0.5057], ["O", 0.2742, 0.796, 0.6303], ["Al", 0.4006, 0.9674, 0.8017], ["Hf", 0.3492, 0.6033, 0.6344], ["O", 0.7449, 0.4579, 0.9493], ["O", 0.7701, 0.944, 0.7716], ["O", 0.7609, 0.6747, 0.6186], ["Al", 0.1341, 0.8388, 0.9184], ["O", 0.033, 0.6859, 0.847], ["O", 0.6602, 0.9909, 0.6614], ["O", 0.4496, 0.2554, 0.9464], ["O", 0.9772, 0.1442, 0.8743], ["Al", 0.5989, 0.6122, 0.8441], ["Hf", 0.4001, 0.8355, 0.9017], ["Hf", 0.8947, 0.5627, 0.8114], ["O", 0.4353, 0.2818, 0.8501], ["O", 0.4807, 0.8342, 0.6955], ["Al", 0.7251, 0.2911, 0.6332], ["O", 0.1486, 0.4571, 0.9009], ["Hf", 0.6191, 0.9821, 0.7275], ["Hf", 0.1212, 0.6374, 0.7038], ["O", 0.2694, 0.0772, 0.7831], ["Hf", 0.4189, 0.4385, 0.8082], ["O", 0.6049, 0.3028, 0.6772], ["O", 0.1247, 0.1207, 0.9823], ["O", 0.5996, 0.2115, 0.603], ["O", 0.8485, 0.173, 0.6377]]}, "definitions": "The barrier for holes is the channel's valence edge less the insulator's, and that for electrons is the insulator's conduction edge less the channel's. By our own rule, the glass's valence edge passes over one filled level for every 20 anions, which in oxides usually puts it 0.2 to 0.7 eV under the highest, and with nitrogen can put it further. Its conduction edge passes over up to as many empty levels that are spread over fewer than ten atoms.", "run_times": ["r²SCAN and HSE06 on the channel's crystal in our DFT code (8 atoms): 26 s on 16 vCPUs (Intel Xeon).", "melt, quench and vibrations of the glass with PET-MAD, 6 runs (114 atoms): 2,317 to 2,909 s each on 4 vCPUs (AMD EPYC).", "r²SCAN relaxation of the glass in our DFT code, 6 runs (114 atoms): 196 to 564 s each on 16 vCPUs (AMD EPYC, Intel Xeon).", "levels of the glass in our DFT code, once with HSE06 and twice with dielectric-dependent PBE0, 6 runs (114 atoms): 466 to 752 s each on 16 vCPUs (AMD EPYC).", "melt and quench of the insulator on the channel with PET-MAD, 10 runs (218 atoms): 1,031 to 1,303 s each on 16 vCPUs (AMD EPYC).", "r²SCAN relaxation of the stack in our DFT code, 10 runs (218 atoms): 141 to 292 s each on 16 vCPUs (AMD EPYC, Intel Xeon)."]}